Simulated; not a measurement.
{"formula": "CaNi4SbAs2", "space_group": "P4/mmm", "property": "electric field gradients and quadrupole couplings", "method": {"name": "r²SCAN", "program": "our DFT code", "known_error": "In our tests on 74 crystals, 83 quadrupole couplings of various elements lay typically 10% from the measured ones, and within 25% four times in five, though small ones can be far off."}, "notes": ["The gradients are for atoms at rest. Vzz is the tensor's principal value of largest size. A coupling is the size of eQVzz/h, for the isotope's tabulated quadrupole moment Q (Stone, IAEA, INDC(NDS)-0833, 2021).", "Spin–orbit coupling is left out, which can move the gradients at and beside Sb. In our tests it moved some heavy elements' by next to nothing, and Bi's in Bi₂Se₃ by over half.", "The gradient at Ni is less sure than the known error says. In our repeats of gradients over 0.3 × 10²¹ V/m² that passed our other checks, our DFT code's and VASP's sizes differed by over a quarter at 17 of 48 sites of Ni and 12 of 44 of Ir, against 4% of all others."], "caution": "Some of these results are doubtful; see the notes after them.", "structure": {"cell": {"a": 4.096, "c": 7.718}, "sites": [["Ca", "1a", 0, 0, 0], ["Ni", "4i", 0, 0.5, 0.3099], ["Sb", "1b", 0, 0, 0.5], ["As", "2h", 0.5, 0.5, 0.1686]], "relaxed_in": "r²SCAN", "starting_structure": "a calculated one from the Alexandria database"}, "values": {"sites": {"Ca": {"Vzz_1e21_V_per_m2": -0.98, "asymmetry": 0.0, "isotope": "43Ca", "quadrupole_coupling_size_MHz": 0.964, "highest_NQR_line_MHz": 0.207}, "Ni": {"Vzz_1e21_V_per_m2": -2.68, "asymmetry": 0.24, "isotope": "61Ni", "quadrupole_coupling_size_MHz": 10.5, "highest_NQR_line_MHz": 5.3}, "Sb": {"Vzz_1e21_V_per_m2": 6.76, "asymmetry": 0.0, "isotope": "121Sb", "quadrupole_coupling_size_MHz": 88.8, "highest_NQR_line_MHz": 26.6}, "As": {"Vzz_1e21_V_per_m2": 15.1, "asymmetry": 0.0, "Vzz_axis": "along c", "isotope": "75As", "quadrupole_coupling_size_MHz": 114, "highest_NQR_line_MHz": 56.9}}}, "ground_state": {"method": "r²SCAN", "program": "our DFT code", "energy_above_hull_meV_per_atom": 85, "magnetic_order": "none"}, "notes_on_the_results": {"notes": ["By Löwdin's projections, As's p orbital along the axis of Vzz holds 1.12 electrons, and the two across it 1.38 each on average. These counts move charge from anions to cations, so they compare only between sites with like neighbours, and to about 0.03 electron. In our tests such counts followed large changes of a gradient, but not always those of about 10%.", "At Ca, Ni and Sb, a coarser mesh of k-points may change the gradient by up to a quarter, or by 0.04 × 10²¹ V/m² where it is small."]}, "run_times": {"this_property": ["Our DFT code, r²SCAN single point with electric field gradients (8 atoms, 3,072 k-points): 12 s on 16 vCPUs (AMD EPYC).", "Our DFT code, r²SCAN single point with electric field gradients (8 atoms, 1,440 k-points): 50 s on 4 vCPUs (Intel Xeon).", "Our DFT code, r²SCAN single point (8 atoms, 648 k-points): 35 s on 4 vCPUs (Intel Xeon).", "Together these used 8.9 vCPU-minutes."]}}